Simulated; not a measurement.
{"formula": "BaScSn", "space_group": "P4/nmm", "property": "relaxed structure and formation energy", "method": {"name": "r²SCAN", "program": "dft", "known_error": "On alloys and other crystals with few anions or none in our tests, it missed measured formation enthalpies by 0.05 eV per atom and volumes by 1.5% on average. Its competing phases and elements may have used any of our builds. Put on one zero, their energies agreed within 0.13 meV per atom in nine of ten, but about one magnetic run in fifty ended in another state."}, "notes": ["The values with spin–orbit coupling rest on a further run, with no atom moved and the spins started along c. All the others leave it out.", "The hull is built from a list of measured and predicted phases of these elements, in the same method. Most of those were relaxed by a learned potential and then loosely by DFT, which in a few left the potential's cell as it was.", "In our tests the cohesive energies of 22 transition metals missed by 0.4 eV per atom on average, and a compound carries its elements' errors in proportion.", "The states at the Fermi level are averaged over about 0.1 eV.", "Our list of phases has no other structure of this formula, so none was compared.", "r²SCAN puts grey tin, the reference for Sn, about 0.1 eV per atom too far below white tin, the metal (against the real difference in Mehl et al., arXiv:2010.07168). So a metal's formation energy can be about 0.1 eV too high for each Sn atom, as our fit to measured intermetallics also finds, with a wide scatter. That changes its energy above the hull only where elemental Sn is a competing phase.", "r²SCAN can give a metal moments that are too large, or that the real one lacks, and can choose the wrong order."], "structure": {"origin_choice": 2, "cell": {"a": 4.856, "c": 8.777}, "sites": [["Ba", "2c", 0.25, 0.25, 0.3446], ["Sc", "2a", 0.75, 0.25, 0], ["Sn", "2c", 0.25, 0.25, 0.7903]], "relaxed_in": "r²SCAN", "before_relaxation": {"source": "a calculated one from the Alexandria database", "space_group": "P4/nmm", "origin_choice": 2, "cell": {"a": 5.007, "c": 8.241}, "sites": [["Ba", "2c", 0.25, 0.25, 0.3445], ["Sc", "2a", 0.75, 0.25, 0], ["Sn", "2c", 0.25, 0.25, 0.7988]]}}, "values": {"formation_energy_eV_per_atom": -0.703, "energy_above_hull_meV_per_atom": 17, "cohesive_energy_eV_per_atom": 3.81, "band_gap_eV": 0.0, "states_at_fermi_level_per_eV_per_atom": 0.21, "unenhanced_sommerfeld_coefficient_mJ_per_K2_per_mol_of_atoms": 0.5, "density_g_per_cm3": 4.83, "volume_Å3_per_atom": 34.49, "magnetic_order": "antiferromagnetic", "kind_of_order_is_decided_in_this_method": true, "net_moment_μB_per_formula_unit": 0.0, "formation_energy_with_spin_orbit_eV_per_atom": -0.705, "band_gap_with_spin_orbit_eV": 0.0, "states_at_fermi_level_with_spin_orbit_per_eV_per_atom": 0.21, "dimensions_of_bonding": 3, "is_polar": false, "nearest_neighbours_Å": {"Sc–Sn": 3.05, "Ba–Sn": 3.63}, "neighbours": {"Ba": "5 Sn (4 at 3.63 and 1 at 3.91 Å), 4 Sc at 3.88 Å and 4 Ba at 4.38 Å", "Sc": "4 Sn at 3.05 Å, 4 Sc at 3.43 Å and 4 Ba at 3.88 Å", "Sn": "4 Sc at 3.05 Å and 5 Ba (4 at 3.63 and 1 at 3.91 Å)"}, "lowest_mixture_of_other_formulas": [{"formula": "Ba2Sn", "space_group": "Pnma", "share_of_atoms": 0.5, "formation_energy_eV_per_atom": -0.769, "structure_is_from": "the Materials Project"}, {"formula": "Sc5Sn3", "space_group": "P6_3/mcm", "share_of_atoms": 0.333, "formation_energy_eV_per_atom": -0.753, "structure_is_from": "the Materials Project"}, {"formula": "Sc3Sn", "space_group": "P6_3/mmc", "share_of_atoms": 0.167, "formation_energy_eV_per_atom": -0.509, "structure_is_from": "the Materials Project"}], "energy_above_that_mixture_meV_per_atom": 17}, "notes_on_the_results": {"notes": ["DFT reaches this structure both by itself and after a learned potential has taken the relaxation's first steps. No distortion of lower symmetry was looked for, except any that an order of spins or orbitals brings, so the crystal may be unstable against one.", "The formation energy is relative to bcc Ba, hcp Sc (ferromagnetic in r²SCAN, unlike the real metal; the moments lower that metal by about 40 meV per Sc atom) and grey Sn.", "It has no gap, as the valence and conduction bands overlap, by at least 0.30 eV.", "With spin–orbit coupling it has no gap, as the valence and conduction bands overlap by at least 0.30 eV. Without it there is none, as they overlap by at least 0.30 eV. The two overlaps come from different k-points, so a change in them needn't all be the coupling's."]}, "run_times": {"relaxation_and_ground_state": ["The learned potential PET-MAD, first guess at the structure, which DFT may not use (6 atoms): 13 s on 4 vCPUs (AMD EPYC).", "r²SCAN single point, 9 runs: from 6 s (6 atoms, 75 k-points, spin-polarised) to 19 s (12 atoms, 128 k-points, spin-polarised, light settings) on 4 vCPUs (AMD EPYC), summing to 1.7 min.", "r²SCAN single point, 7 runs (spin-polarised): from 9 s (12 atoms, 96 k-points, light settings) to 22 s (24 atoms, 54 k-points, light settings) on 16 vCPUs (AMD EPYC), summing to 99 s.", "r²SCAN relaxation, 2 runs (spin-polarised, 5 steps): 10 s (6 atoms, 192 k-points) and 19 s (12 atoms, 196 k-points) on 16 vCPUs (AMD EPYC).", "r²SCAN relaxation, 2 runs (6 atoms, spin-polarised): 12 s (64 k-points, 2 steps) and 22 s (72 k-points, 7 steps) on 4 vCPUs (AMD EPYC).", "r²SCAN single point (6 atoms, 192 k-points, spin-polarised, light settings): 36 s on 4 vCPUs (AMD EPYC).", "r²SCAN single point with band energies, 4 runs (12 atoms, 196 k-points, spin-polarised): from 11 s (bands at 7 k-points) to 31 s (bands at 197 k-points) on 16 vCPUs (AMD EPYC), summing to 80 s.", "r²SCAN single point with density of states (12 atoms, 50 k-points, 400-point k-mesh for the density of states, spin-polarised): 14 s on 16 vCPUs (AMD EPYC).", "r²SCAN+SOC single point with density of states (12 atoms, 50 k-points, 400-point k-mesh for the density of states): 57 s on 16 vCPUs (AMD EPYC).", "r²SCAN+SOC single point with band energies (12 atoms, 50 k-points, bands at 13 k-points): 28 s on 16 vCPUs (AMD EPYC).", "Together these used 94 vCPU-minutes."]}}